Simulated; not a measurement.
{"formula": "LaCo13", "space_group": "Fm-3c", "property": "plasma frequency and Fermi velocity", "method": {"name": "r²SCAN", "program": "The DFT code and BoltzTraP2 26.3.1", "known_error": "In our tests on 28 metals, its plasma frequencies missed the measured ones by 13% in the median and were mostly too high, most of all in the magnets Fe and FeSn, at 1.7 and 2.6 times the measured."}, "notes": ["BoltzTraP2 interpolated the bands from 2600 irreducible k-points. The sums over the Fermi surface are at 300 K, without spin–orbit coupling. The plasma frequency is Drude's, unscreened. All electrons are taken to have one mean free path λ, which isn't calculated. Correlations that make electrons heavier are left out.", "These are the figures of the magnetic order that is given, and can change much with that order.", "The remaining notes are on the crystal's structure and ground state.", "r²SCAN can give a metal moments that are too large, or that the real one lacks, and can choose the wrong order."], "values": {"plasma_frequency_eV": 3.23, "rms_fermi_velocity_1e5_m_per_s": 2.44, "resistivity_times_mean_free_path_1e-16_ohm_m2": 17.4, "spin_polarisation_of_current_percent": 65}, "structure": {"cell": {"a": 11.214}, "sites": [["La", "8a", 0.25, 0.25, 0.25], ["Co", "8b", 0, 0, 0], ["Co", "96i", 0, 0.118, 0.1782]], "relaxed_in": "r²SCAN", "starting_structure": "a measured one from the Crystallography Open Database"}, "ground_state": {"method": "r²SCAN", "program": "dft", "energy_above_hull_meV_per_atom": 0, "magnetic_order": "ferromagnetic"}, "notes_on_the_results": {"notes": ["The mean plasma frequency is 2.93 eV for the majority spin and 1.36 eV for the minority spin, which add in squares. In these sums the two spins have 0.10 and 0.74 states per eV and atom, with root-mean-square velocities of 6.31 and 1.10 × 10⁵ m/s. With one relaxation time, the current's spin polarisation is 65%, in favour of the majority spin."]}, "run_times": {"this_property": ["r²SCAN single point with band energies, 50 runs (28 atoms, 7×7×7 k-mesh, spin-polarised): from 40 s (bands at 16 k-points) to 3.1 min (bands at 153 k-points) on 16 vCPUs (AMD EPYC), summing to 85 min.", "BoltzTraP2, band interpolation and Boltzmann transport, 7 runs (28 atoms): from 7 s (36 bands, 16 irreducible k-points) to 2.5 min (36 bands, 2,600 irreducible k-points) on 4 vCPUs (Intel Xeon), summing to 4.6 min.", "Together these used 23 vCPU-hours."]}}